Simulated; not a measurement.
{"formula": "Ta6MnIn", "space_group": "Pm-3", "property": "electric field gradients and quadrupole couplings", "method": {"name": "r²SCAN", "program": "dft", "known_error": "In our tests on 74 crystals, none a known magnet or with a U, 83 quadrupole couplings lay typically 10% from the measured ones, but small ones can be far off, and in four salts with nearly degenerate d orbitals Fe's Mössbauer splittings were mostly 1.6 to 3 times too large."}, "notes": ["The gradients are for atoms at rest. Vzz is the tensor's principal value of largest size. A coupling is the size of eQVzz/h, for the isotope's tabulated quadrupole moment Q (Stone, IAEA, INDC(NDS)-0833, 2021).", "Spin–orbit coupling is left out, which can move the gradients at and beside Ta and In. In our tests it moved some heavy elements' by next to nothing, and Bi's in Bi₂Se₃ by over half.", "The gradients are those of the magnetic state, whose order, uneven filling of the orbitals or slight distortion can give a site a gradient or an asymmetry that the structure's symmetry forbids. Where it makes a site's atoms differ, the largest is given. An NQR line leaves out the hyperfine field of that order, which would split it.", "The remaining notes are on the crystal's structure and ground state.", "r²SCAN can give a metal moments that are too large, or that the real one lacks, and can choose the wrong order."], "structure": {"cell": {"a": 5.223}, "sites": [["Ta", "6f", 0.2445, 0, 0.5], ["Mn", "1a", 0, 0, 0], ["In", "1b", 0.5, 0.5, 0.5]], "relaxed_in": "r²SCAN", "starting_structure": "a guess, made by putting other elements into a known structure and scaling its cell"}, "values": {"sites": {"Ta": {"Vzz_1e21_V_per_m2": -16.3, "asymmetry": 0.64, "Vzz_axis": "along ⟨100⟩", "isotope": "181Ta", "quadrupole_coupling_size_MHz": 1253, "highest_NQR_line_MHz": 257}, "Mn": {"Vzz_1e21_V_per_m2": 0.0}, "In": {"Vzz_1e21_V_per_m2": 0.0}}}, "ground_state": {"method": "r²SCAN", "program": "dft", "energy_above_hull_meV_per_atom": 67, "magnetic_order": "ferrimagnetic"}, "notes_on_the_results": {"notes": ["By Löwdin's projections, Ta's d orbitals hold 4.15 electrons, and dxy + dx²−y² − (dxz + dyz)/2 − dz² is +0.07, with z along the axis of Vzz. These counts move charge from anions to cations, so they compare only between sites with like neighbours, and to about 0.03 electron. A positive imbalance makes Vzz more positive, but uneven p orbitals, which aren't counted, often outweigh it."]}, "run_times": {"this_property": ["r²SCAN single point with electric field gradients, 2 runs (8 atoms, spin-polarised): 30 s (1,372 k-points) and 41 s (2,662 k-points) on 16 vCPUs (AMD EPYC).", "r²SCAN single point (8 atoms, 686 k-points, spin-polarised): 48 s on 4 vCPUs (AMD EPYC).", "Together these used 22 vCPU-minutes."]}}